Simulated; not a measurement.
{"formula": "KZnPO4", "space_group": "Pna2_1", "property": "electric field gradients and quadrupole couplings", "method": {"name": "r²SCAN", "program": "dft", "known_error": "In our tests on 74 crystals, 83 quadrupole couplings of various elements lay typically 10% from the measured ones, and within 25% four times in five, though small ones can be far off."}, "notes": ["The gradients are for atoms at rest. Vzz is the tensor's principal value of largest size. A coupling is the size of eQVzz/h, for the isotope's tabulated quadrupole moment Q (Stone, IAEA, INDC(NDS)-0833, 2021). A site's number counts its element's sites in the structure's order.", "The remaining notes are on the crystal's structure and ground state.", "A real form can lie above another if it is made at high pressure or temperature. DFT can also misrank two forms, as r²SCAN puts rutile above anatase, and hcp Co above bcc.", "The gap in r²SCAN is typically 20 to 30% too narrow, by our tests."], "caution": "Some of these results are doubtful; see the notes after them.", "structure": {"cell": {"a": 8.513, "b": 8.991, "c": 5.305}, "sites": [["K", "4a", 0.0029, 0.236, 0], ["Zn", "4a", 0.1965, 0.5845, 0.0092], ["P", "4a", 0.2087, 0.4238, 0.506], ["O", "4a", 0.0303, 0.4214, 0.48], ["O", "4a", 0.2178, 0.9366, 0.7398], ["O", "4a", 0.235, 0.7815, 0.1404], ["O", "4a", 0.2375, 0.0592, 0.1637]], "relaxed_in": "r²SCAN", "starting_structure": "a calculated one from the Materials Project"}, "values": {"sites": {"K": {"Vzz_1e21_V_per_m2": -1.64, "asymmetry": 0.85, "isotope": "39K", "quadrupole_coupling_size_MHz": 2.39, "highest_NQR_line_MHz": 1.33}, "Zn": {"Vzz_1e21_V_per_m2": 2.8, "asymmetry": 0.4, "Vzz_axis": "at 63° to its shortest bond (to O)", "isotope": "67Zn", "quadrupole_coupling_size_MHz": 8.26, "highest_NQR_line_MHz": 2.4}, "P": {"Vzz_1e21_V_per_m2": -0.181, "asymmetry": 0.84}, "O1": {"Vzz_1e21_V_per_m2": 10.8, "asymmetry": 0.07, "isotope": "17O", "quadrupole_coupling_size_MHz": 6.67, "highest_NQR_line_MHz": 2.0}, "O2": {"Vzz_1e21_V_per_m2": 8.97, "asymmetry": 0.5, "isotope": "17O", "quadrupole_coupling_size_MHz": 5.55, "highest_NQR_line_MHz": 1.59}, "O3": {"Vzz_1e21_V_per_m2": 9.44, "asymmetry": 0.39, "isotope": "17O", "quadrupole_coupling_size_MHz": 5.84, "highest_NQR_line_MHz": 1.7}, "O4": {"Vzz_1e21_V_per_m2": 9.1, "asymmetry": 0.46, "isotope": "17O", "quadrupole_coupling_size_MHz": 5.63, "highest_NQR_line_MHz": 1.63}}}, "ground_state": {"method": "r²SCAN", "program": "dft", "energy_above_hull_meV_per_atom": 10, "magnetic_order": "none"}, "notes_on_the_results": {"notes": ["Where the asymmetry is near 1, Vzz's sign and axis say little.", "The remaining notes are on the crystal's structure and ground state.", "The crystal lies 10 meV per atom above another structure of this formula, one from the Materials Project in space group P6_3."]}, "run_times": {"this_property": ["r²SCAN single point with electric field gradients (28 atoms, 90 k-points): 13 s on 16 vCPUs (AMD EPYC)."]}}